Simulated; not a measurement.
{"formula": "LaPdAs", "space_group": "P6_3/mmc", "property": "Raman spectrum", "method": {"name": "harmonic modes at Γ, from force constants by perturbation theory in r²SCAN", "program": "The DFT code, with our own scripts for the modes and their symmetries", "known_error": "In our tests on 8 metals, half of 23 measured Raman lines were met within 2.1%, but three were 13 to 15% off."}, "notes": ["Only a few kinds of bond are examined in naming a mode's motion, so it may also stretch others.", "The lines' areas aren't calculated.", "The k-points can move a metal's low modes far: in our tests a denser mesh raised one by half in one metal, and made a large imaginary one real in another."], "caution": "Some of these results are doubtful; see the notes after them.", "structure": {"cell": {"a": 4.407, "c": 8.007}, "sites": [["La", "2a", 0, 0, 0], ["Pd", "2c", "1/3", "2/3", 0.25], ["As", "2d", "1/3", "2/3", 0.75]], "relaxed_in": "r²SCAN", "starting_structure": "a calculated one from the Materials Project"}, "values": {"lines_allowed_by_symmetry": 2, "strongest_line_cm-1": null, "strongest_line_percent_of_area": null, "strongest_line_efficiency_1e-9_per_cm_per_sr": null, "total_efficiency_1e-9_per_cm_per_sr": null, "lines": [{"frequency_cm-1": 76, "symmetry": "E2g", "kinetic_energy_and_motion": "Pd 70%, As 30%"}, {"frequency_cm-1": 200, "symmetry": "E2g", "kinetic_energy_and_motion": "As 70%, Pd 30%; stretches Pd–As"}], "optical_modes_by_where_symmetry_allows_them": {"Raman": "2E2g", "infrared": "2A2u + 2E1u", "neither Raman nor infrared": "2B1g + B2u + E2u"}}, "ground_state": {"method": "r²SCAN", "program": "dft", "energy_above_hull_meV_per_atom": 0, "magnetic_order": "none"}, "notes_on_the_results": {"notes": ["In r²SCAN the crystal has no gap, so any laser would be in resonance.", "A separate calculation of its harmonic spectrum, by frozen waves, found no imaginary mode at its own wavevectors."]}, "run_times": {"this_property": ["r²SCAN DFPT Γ-point phonons with their ground state (6 atoms, 726 k-points): 2.7 min on 16 vCPUs (AMD EPYC)."]}}